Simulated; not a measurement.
{"material": "amorphous SiO₂/largely crystalline HfO₂ with an oxide layer of 50% Tl and 50% Y", "family": "dipole layers between amorphous silica and largely crystalline hafnia", "design": {"dopant": "Y", "codopant": "Tl", "share": 50}, "added_cations_1e14_per_cm2": {"Tl": 3.63, "Y": 3.63}, "method": "Learned potentials made this structure. NEP89 quenched the two films, and PET-MAD relaxed them, and then, with every mass set to 25 u, melted the middle of the stack at 5000 K, held it at 3200 K for 4.5 ps, cooled it to 1400 K in 9 ps and then to 100 K, and relaxed it. r²SCAN at 500 eV (PAW, Γ point, dipole correction) then relaxed it for up to 12 steps, towards 0.12 eV/Å. Atoms tagged 0 stayed where the potentials put them, and those tagged 2 moved as one body. The undoped stacks' and crystalline oxides' values were calculated beforehand in the DFT code, with the same PAW files. A threshold shift is the vacuum step of a blank, which is the same stack with a layer of HfO₂, less this stack's.", "check_against_measurements": "This method missed its check: for six elements, differences between mean shifts were 0.32 V off, where 0.25 was allowed and predicting no change gives 0.44. That supports a large change's direction, and not its size. The other quantities are unchecked. No measured shift was compared for Tl. Measured with Y alone, in other stacks: −0.14 V for 0.1 nm of its oxide, and −0.22 V for 0.7 nm (Zheng et al., IEEE Transactions on Electron Devices, 2022).", "limits": "There is no silicon channel, gate metal or fixed charge, and the layer was put at the interface by hand. The potentials have no explicit long-range electrostatics. PET-MAD's energies favour large dipoles more than r²SCAN's do, so it probably exaggerates differences between layers. The slab's free faces can set its gap. The melt's height is fixed by an assumed volume for each oxide, which the added thickness mostly repeats.", "note": "This is one small glass. Its step scatters from glass to glass by 0.6 to 1.2 V, depending on the layer, so only the mean of many is a prediction. A state's shares are as the DFT code divides it among the atoms, and another division would give other shares.", "zero_of_the_shifts": "The blank only adds HfO₂ to HfO₂, which should shift nothing, yet its vacuum step lies 0.26 ± 0.05 V from that of the stack with no layer, for an unknown cause. So the zero of these shifts is unsure by about that much, and those from the blank were mostly more negative than the measured ones.", "threshold_shift_of_all_cells_V": {"mean": -0.823, "standard_error": 0.08, "cells": 124, "mean_from_the_stack_with_no_layer": -0.56}, "r2SCAN": {"vacuum_step_hafnia_less_silica_eV": -0.543, "slab_gap_eV": 3.99, "highest_filled_state_shares": {"O": 0.95, "Si": 0.0, "Hf": 0.04, "Tl": 0.0, "Y": 0.01}, "lowest_empty_state_shares": {"O": 0.34, "Si": 0.01, "Hf": 0.04, "Tl": 0.59, "Y": 0.02}, "threshold_shift_V": -0.483, "largest_force_left_eV_per_angstrom": 0.112, "dopants": {"Tl": {"effective_coordination_number": 4.02, "oxygen_bond_angstrom": 2.7, "share_of_its_oxygens_on_Si": 0.82, "share_of_its_oxygens_on_Hf": 0.18}, "Y": {"effective_coordination_number": 5.66, "oxygen_bond_angstrom": 2.268, "share_of_its_oxygens_on_Si": 0.32, "share_of_its_oxygens_on_Hf": 0.63}}, "Si_O_Si_bridges": 44, "oxygens_on_one_Si": 8, "O_O_bonds": 0}, "structure_from_the_learned_potentials": {"cell_angstrom": [10.5, 10.5, 29.0], "elements": "O Si O Si O O O O O O Si O Si O O O O Si O Si O O O Si O O Si O O O O Si Si Si O O Si O Si O O O O O O O Si Si Si O Si O Si Si O Si O O O O Si O Si Si O O O O O O Si O O Hf O O O O O O O Hf O O Hf O O Hf Hf Hf Hf O O O O O Hf O O O O O Hf O Hf Hf Hf O Hf O Hf Hf O O O Hf O Hf Hf O O O O Hf O O O O O O Hf O O Hf O O Hf O O Hf Hf O O O Tl O Tl O O Y O Tl O Y Y Y Tl O O O", "tags": "1000110001011011010110111001100111110001110011100010011110000100000001001121121222111222111222112121122121211221121121122122122221122211211222111111111111111111", "positions_angstrom": [[0.918, 3.664, 9.655], [8.499, 0.38, 6.348], [6.005, 5.307, 7.94], [9.253, 5.872, 6.883], [7.227, 1.83, 11.942], [7.013, 3.707, 9.775], [2.183, 1.842, 8.129], [8.112, 10.235, 7.791], [0.698, 2.908, 6.208], [6.209, 9.175, 9.477], [9.8, 2.844, 7.055], [9.476, 5.381, 10.382], [1.004, 2.084, 9.212], [5.594, 0.103, 7.322], [2.947, 2.848, 11.603], [5.428, 3.422, 12.525], [1.512, 9.627, 7.797], [6.407, 8.287, 10.876], [10.091, 1.973, 8.392], [9.182, 6.871, 9.813], [4.53, 3.908, 9.899], [7.318, 10.379, 5.336], [6.98, 1.179, 9.474], [4.242, 3.86, 11.52], [7.317, 2.637, 14.567], [7.854, 5.862, 6.051], [1.434, 7.113, 6.034], [1.016, 1.502, 12.976], [2.49, 8.54, 9.797], [1.994, 0.681, 5.768], [9.397, 4.352, 7.422], [1.406, 8.218, 11.024], [1.288, 10.421, 13.359], [1.659, 2.948, 12.632], [0.907, 9.409, 12.045], [5.031, 7.366, 11.0], [5.011, 2.874, 6.133], [5.503, 6.865, 5.833], [4.252, 7.87, 5.84], [7.817, 7.445, 10.498], [2.32, 7.239, 11.889], [1.162, 0.999, 10.333], [9.069, 6.907, 8.146], [4.816, 9.271, 5.125], [0.012, 7.732, 10.309], [3.804, 5.293, 12.011], [7.572, 2.347, 10.456], [2.5, 8.381, 8.189], [2.096, 2.129, 6.524], [8.59, 2.023, 6.326], [3.927, 6.88, 12.149], [5.71, 4.23, 5.552], [5.738, 3.947, 8.816], [10.212, 3.99, 10.701], [9.14, 2.759, 10.652], [6.399, 2.305, 13.275], [0.458, 3.936, 12.138], [1.685, 7.072, 7.653], [0.053, 6.23, 5.915], [9.991, 10.393, 6.042], [1.025, 9.971, 6.267], [4.282, 7.423, 13.597], [6.66, 10.376, 8.503], [6.28, 5.552, 6.339], [3.852, 8.416, 7.307], [5.303, 1.534, 5.251], [3.381, 3.003, 6.099], [5.571, 2.79, 7.678], [1.128, 8.597, 5.439], [0.215, 10.198, 14.574], [5.718, 0.02, 5.698], [2.946, 6.941, 5.348], [1.356, 4.841, 16.437], [1.183, 9.267, 18.645], [6.409, 9.248, 22.055], [2.613, 7.903, 17.977], [4.723, 5.339, 20.198], [6.406, 4.001, 22.057], [2.329, 3.614, 13.916], [8.159, 3.675, 23.868], [8.159, 8.926, 23.868], [4.657, 5.116, 22.35], [2.772, 0.08, 18.251], [1.173, 7.889, 20.092], [9.956, 1.554, 19.701], [9.908, 9.249, 22.052], [1.165, 1.233, 23.815], [8.157, 10.364, 22.342], [0.905, 4.286, 18.334], [4.864, 4.148, 18.38], [8.141, 4.141, 18.669], [9.911, 1.275, 21.861], [4.659, 1.233, 23.815], [2.905, 4.002, 22.057], [6.623, 8.148, 18.04], [8.225, 0.166, 20.042], [4.659, 10.363, 22.343], [4.675, 0.162, 20.233], [1.156, 3.673, 23.875], [1.082, 5.371, 20.11], [4.54, 2.6, 19.597], [6.408, 6.525, 21.866], [2.907, 7.779, 23.447], [8.14, 5.415, 20.25], [2.907, 2.526, 23.442], [2.583, 3.442, 15.811], [9.908, 2.529, 23.443], [1.483, 2.05, 16.446], [2.939, 1.317, 19.782], [1.154, 8.926, 23.869], [1.158, 5.114, 22.35], [9.848, 6.872, 19.766], [8.182, 10.473, 16.375], [2.91, 1.279, 21.855], [4.606, 7.799, 19.741], [2.931, 6.633, 19.683], [4.654, 3.673, 23.871], [6.418, 6.867, 19.7], [8.129, 9.442, 18.309], [9.911, 3.998, 22.056], [8.151, 1.236, 23.812], [1.122, 0.129, 20.257], [1.164, 6.486, 23.819], [1.157, 10.365, 22.342], [8.16, 7.968, 19.99], [2.912, 6.529, 21.863], [2.906, 9.254, 22.06], [9.908, 6.525, 21.865], [8.16, 6.485, 23.821], [9.711, 2.916, 17.98], [6.408, 1.498, 19.743], [6.406, 1.276, 21.856], [4.659, 8.923, 23.868], [6.409, 7.777, 23.447], [8.209, 2.691, 20.077], [6.623, 2.847, 18.077], [9.908, 7.781, 23.444], [2.98, 4.98, 18.367], [6.484, 5.396, 18.231], [6.406, 2.528, 23.44], [8.16, 5.115, 22.348], [4.658, 6.482, 23.825], [1.304, 2.614, 19.516], [6.371, 0.264, 18.221], [1.883, 7.174, 15.46], [10.188, 0.278, 18.133], [8.548, 8.813, 14.446], [4.416, 3.221, 16.598], [2.824, 10.155, 13.611], [4.64, 9.286, 18.041], [6.509, 9.129, 12.228], [9.46, 10.418, 10.712], [5.456, 1.148, 13.891], [6.195, 1.333, 16.124], [4.849, 9.535, 13.87], [10.024, 1.214, 16.144], [3.579, 0.547, 10.544], [9.926, 8.271, 18.152], [5.076, 9.906, 15.976], [9.734, 5.466, 18.263]]}, "structure_after_r2SCAN": {"cell_angstrom": [10.5, 10.5, 29.0], "elements": "O Si O Si O O O O O O Si O Si O O O O Si O Si O O O Si O O Si O O O O Si Si Si O O Si O Si O O O O O O O Si Si Si O Si O Si Si O Si O O O O Si O Si Si O O O O O O Si O O Hf O O O O O O O Hf O O Hf O O Hf Hf Hf Hf O O O O O Hf O O O O O Hf O Hf Hf Hf O Hf O Hf Hf O O O Hf O Hf Hf O O O O Hf O O O O O O Hf O O Hf O O Hf O O Hf Hf O O O Tl O Tl O O Y O Tl O Y Y Y Tl O O O", "tags": "1000110001011011010110111001100111110001110011100010011110000100000001001121121222111222111222112121122121211221121121122122122221122211211222111111111111111111", "positions_angstrom": [[0.924, 3.663, 9.638], [8.499, 0.38, 6.348], [6.005, 5.307, 7.94], [9.253, 5.872, 6.883], [7.224, 1.788, 11.877], [7.019, 3.705, 9.762], [2.183, 1.842, 8.129], [8.112, 10.235, 7.791], [0.698, 2.908, 6.208], [6.24, 9.148, 9.45], [9.8, 2.844, 7.055], [9.51, 5.364, 10.395], [1.008, 2.078, 9.212], [5.594, 0.103, 7.322], [2.948, 2.809, 11.484], [5.424, 3.385, 12.458], [1.512, 9.627, 7.797], [6.449, 8.247, 10.829], [10.091, 1.973, 8.392], [9.207, 6.841, 9.804], [4.519, 3.938, 9.864], [7.318, 10.379, 5.336], [6.977, 1.185, 9.44], [4.232, 3.841, 11.477], [7.425, 2.709, 14.416], [7.854, 5.862, 6.051], [1.434, 7.113, 6.034], [1.094, 1.434, 13.034], [2.513, 8.524, 9.791], [1.994, 0.681, 5.768], [9.397, 4.352, 7.422], [1.434, 8.176, 11.0], [1.532, 10.344, 13.252], [1.713, 2.874, 12.579], [0.952, 9.371, 12.007], [5.056, 7.355, 10.97], [5.011, 2.874, 6.133], [5.503, 6.865, 5.833], [4.252, 7.87, 5.84], [7.832, 7.388, 10.464], [2.348, 7.195, 11.86], [1.145, 1.018, 10.36], [9.069, 6.907, 8.146], [4.816, 9.271, 5.125], [0.033, 7.703, 10.293], [3.839, 5.276, 11.995], [7.585, 2.341, 10.417], [2.5, 8.381, 8.189], [2.096, 2.129, 6.524], [8.59, 2.023, 6.326], [3.959, 6.863, 12.119], [5.71, 4.23, 5.552], [5.738, 3.947, 8.816], [10.232, 3.963, 10.701], [9.148, 2.748, 10.634], [6.442, 2.319, 13.21], [0.478, 3.845, 12.139], [1.685, 7.072, 7.653], [0.053, 6.23, 5.915], [9.991, 10.393, 6.042], [1.025, 9.971, 6.267], [4.331, 7.409, 13.565], [6.66, 10.376, 8.503], [6.28, 5.552, 6.339], [3.852, 8.416, 7.307], [5.303, 1.534, 5.251], [3.381, 3.003, 6.099], [5.571, 2.79, 7.678], [1.128, 8.597, 5.439], [0.719, 9.978, 14.602], [5.718, 0.02, 5.698], [2.946, 6.941, 5.348], [1.895, 4.66, 16.277], [1.703, 9.178, 18.442], [6.939, 9.181, 21.847], [3.142, 7.812, 17.791], [5.278, 5.252, 19.985], [6.937, 3.934, 21.849], [2.494, 3.56, 13.784], [8.69, 3.608, 23.66], [8.689, 8.859, 23.66], [5.187, 5.048, 22.142], [3.292, -0.008, 18.058], [1.691, 7.818, 19.891], [10.475, 1.471, 19.509], [10.438, 9.182, 21.844], [1.696, 1.166, 23.607], [8.688, 10.297, 22.134], [1.441, 4.196, 18.172], [5.379, 4.076, 18.175], [8.668, 4.058, 18.456], [10.441, 1.207, 21.653], [5.19, 1.166, 23.606], [3.435, 3.935, 21.849], [7.151, 8.06, 17.835], [8.744, 0.095, 19.856], [5.19, 10.296, 22.135], [5.194, 0.087, 20.025], [1.686, 3.606, 23.667], [1.608, 5.304, 19.919], [5.049, 2.517, 19.376], [6.938, 6.458, 21.657], [3.438, 7.712, 23.239], [8.666, 5.346, 20.033], [3.438, 2.459, 23.234], [3.073, 3.263, 15.603], [10.439, 2.461, 23.235], [2.039, 1.86, 16.28], [3.459, 1.232, 19.582], [1.684, 8.859, 23.661], [1.688, 5.046, 22.142], [10.372, 6.793, 19.557], [8.663, 10.42, 16.185], [3.441, 1.212, 21.647], [5.142, 7.708, 19.561], [3.459, 6.562, 19.484], [5.184, 3.606, 23.663], [6.949, 6.77, 19.49], [8.637, 9.364, 18.149], [10.441, 3.931, 21.848], [8.681, 1.169, 23.604], [1.646, 0.048, 20.048], [1.694, 6.418, 23.611], [1.687, 10.298, 22.134], [8.688, 7.902, 19.786], [3.443, 6.462, 21.655], [3.437, 9.186, 21.852], [10.438, 6.458, 21.657], [8.69, 6.418, 23.612], [10.241, 2.817, 17.773], [6.916, 1.424, 19.547], [6.936, 1.208, 21.648], [5.19, 8.856, 23.66], [6.939, 7.71, 23.239], [8.736, 2.623, 19.873], [7.133, 2.762, 17.884], [10.439, 7.714, 23.236], [3.503, 4.914, 18.193], [7.014, 5.309, 18.008], [6.936, 2.461, 23.232], [8.69, 5.048, 22.14], [5.188, 6.415, 23.616], [1.823, 2.527, 19.329], [6.888, 0.17, 18.046], [2.13, 7.04, 15.293], [10.679, 0.177, 17.959], [8.937, 8.63, 14.556], [4.904, 3.103, 16.422], [3.105, 10.19, 13.157], [5.148, 9.19, 17.884], [6.605, 9.09, 12.169], [9.466, 10.39, 10.736], [5.541, 1.164, 13.876], [6.585, 1.299, 15.993], [5.08, 9.506, 13.775], [10.533, 1.117, 16.001], [3.669, 0.518, 10.482], [10.446, 8.178, 17.935], [5.517, 9.826, 15.83], [10.272, 5.376, 18.061]]}, "run_times": ["melt and quench of 2 cells with the learned potential PET-MAD, 64 runs (160 atoms): 2,143 to 5,660 s each on 4 vCPUs (AMD EPYC, Intel Xeon).", "r²SCAN relaxation, 124 runs (160 atoms): 97 to 1,588 s each on 16 vCPUs (AMD EPYC, Intel Xeon).", "HSE06 single point, 4 runs (160 atoms): 531 to 1,010 s each on 16 vCPUs (AMD EPYC, Intel Xeon)."]}